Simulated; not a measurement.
{"series": "A radical breaks one of a surface atom's bonds (the etchant: Cl; the surface: Si₀.₅Ge₀.₅(100)-(2×1), with one Cl on each dimer atom; the site: 2; the atom's end groups: Cl; the atom's bonds to the solid: 3; the atom that the radical attacks: the reacting one; the kind of bond: one to the solid)", "what_changes": "the bond", "about": "These values are gathered from the members' own records, and the series may have further members that aren't given here. A pair of members is compared in the methods that have both. The methods disagree on it if two put it in opposite orders, each by more than any stated margin, and it's otherwise too close to tell if one is within that margin. Signs are counted likewise. A percentage is null where the mean size is within the margin. Agreement between methods doesn't show that they're right.", "quantities": [{"quantity": "the adsorption energy, in eV", "methods_and_checks": ["Plane-wave PAW DFT on slabs in the DFT code, with no zero-point terms. A learned potential proposed the structures, r²SCAN+rVV10 converged them, and any other method is a single point on those. For five abstractions of H from silanes and germane by H or Br atoms in the gas, whose measured activation energies are 0.03 to 0.22 eV, r²SCAN+rVV10 and HSE06-D3(BJ) gave no barrier, and CCSD(T) on r²SCAN+rVV10's paths was 67% too low, so all missed our mark. The highest step of one atom's removal didn't predict the measured activation energies of eight whole etches of Si and SiO₂, and missed our mark. Three of those, all by halogens or their atoms, had a stage for which no path to a stable product was found, and the other five were off by 0.8 eV on average (about 80%). RPBE has no dispersion term, so can put a state that dispersion binds, as it does a large adsorbed molecule, far too high. The methods' agreement is therefore also counted without it."], "members": [{"member": "to *Si (a back bond)", "note": "Its own record lists a doubt. A search for the etchant's first reaction there has a record of its own.", "r²SCAN+rVV10": -0.31, "HSE06-D3(BJ)": -0.23, "rev-vdW-DF2": -0.43, "RPBE": -0.11}, {"member": "to *SiCl (a dimer bond)", "note": "Its own record lists a doubt. A search for the etchant's first reaction there has a record of its own. One of its states has partly filled levels, and so no true spin state.", "r²SCAN+rVV10": -0.31, "HSE06-D3(BJ)": -0.23, "rev-vdW-DF2": -0.43, "RPBE": -0.13}], "agreement": {"margin": 0.03, "all methods but RPBE": {"on_each_member's_sign": {"agree": 2, "disagree": 0}, "on_each_pair's_order": {"agree": 0, "disagree": 0, "too_close_to_tell": 1}}, "all methods": {"on_each_member's_sign": {"agree": 2, "disagree": 0}, "on_each_pair's_order": {"agree": 0, "disagree": 0, "too_close_to_tell": 1}}, "HSE06-D3(BJ) against r²SCAN+rVV10": {"on_each_member's_sign": {"agree": 2, "disagree": 0}, "on_each_pair's_order": {"agree": 0, "disagree": 0, "too_close_to_tell": 1}, "mean_difference": 0.08, "mean_absolute_difference_as_percent_of_the_mean_size": 25.8, "mean_absolute_difference_in_changes_between_members_as_percent_of_their_mean_size": null}, "rev-vdW-DF2 against r²SCAN+rVV10": {"on_each_member's_sign": {"agree": 2, "disagree": 0}, "on_each_pair's_order": {"agree": 0, "disagree": 0, "too_close_to_tell": 1}, "mean_difference": -0.12, "mean_absolute_difference_as_percent_of_the_mean_size": 38.7, "mean_absolute_difference_in_changes_between_members_as_percent_of_their_mean_size": null}, "RPBE against r²SCAN+rVV10": {"on_each_member's_sign": {"agree": 2, "disagree": 0}, "on_each_pair's_order": {"agree": 0, "disagree": 0, "too_close_to_tell": 1}, "mean_difference": 0.19, "mean_absolute_difference_as_percent_of_the_mean_size": 61.3, "mean_absolute_difference_in_changes_between_members_as_percent_of_their_mean_size": null}}}]}